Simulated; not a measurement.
{"formula": "Cr3B7O13F", "space_group": "F-43c", "property": "band gap", "method": {"name": "HSE06, without phonons or spin–orbit coupling", "program": "dft", "known_error": "In our tests on 44 magnetic insulators of 3d metals, HSE06 missed the measured gap, mostly an edge of absorption, by 0.7 eV on average, and was usually too wide."}, "notes": ["Excitations within a partly filled d shell can absorb light far below this gap.", "The remaining notes are on the crystal's structure and ground state.", "r²SCAN+U can choose the wrong magnetic order, or give one to a crystal that really has none."], "caution": "The crystal's structure or ground state is in some doubt; see the notes after the results.", "structure": {"cell": {"a": 12.074}, "sites": [["Cr", "24c", 0, 0.25, 0.25], ["B", "24d", 0.25, 0, 0], ["B", "32e", 0.0801, 0.0801, 0.0801], ["O", "8a", 0, 0, 0], ["O", "96h", 0.0188, 0.0969, 0.1799], ["F", "8b", 0.25, 0.25, 0.25]], "relaxed_in": "r²SCAN+U (U = 1 eV on Cr)", "starting_structure": "a calculated one from the Alexandria database"}, "values": {"band_gap_eV": 4.83, "gap_type": "direct", "valence_top_at": "L", "conduction_bottom_at": "L", "least_direct_gap_eV": 4.83, "sizes_of_the_largest_moments_within_atomic_spheres_μB": {"Cr": 3.17}}, "ground_state": {"method": "r²SCAN+U", "program": "dft", "energy_above_hull_meV_per_atom": 7, "band_gap_eV": 2.9, "magnetic_order": "antiferromagnetic", "kind_of_order_is_decided_in_this_method": false}, "notes_on_the_results": {"notes": ["The conduction bands are as low at X, to within 0.01 eV.", "The remaining notes are on the crystal's structure and ground state.", "The lowest calculated mixture of competing phases rests on the fitted energy of Cr, with which that metal's compounds are usually off by 0.1 eV for each of its atoms, and seldom by over 0.3. Alloys and other metal-rich compounds of Cr are left out in r²SCAN+U, and one of them might lower the mixture.", "The magnetic order is undecided, since the lowest states are too close to rank with confidence.", "The gap depends on the order: in r²SCAN+U and on the same k-points, another state, with a net moment of 4.0 μB per formula unit, has a gap that is 0.36 eV narrower."]}, "run_times": {"this_property": ["HSE06 single point with band energies (48 atoms, 16 k-points, bands at 2 k-points, spin-polarised): 91 s on 16 vCPUs (AMD EPYC)."]}}